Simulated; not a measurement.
{"material": "amorphous Al₄₂Zn₂₈Si₂₄P₆ oxide", "family": "silicate glasses and oxynitrides", "design": {"base": "Al", "second": "P", "second_percent": 6, "third": "Si", "third_percent": 24, "fourth": "Zn", "fourth_percent": 28, "nitrogen": 0}, "nominal_atomic_percent": {"Al": 16.54, "O": 60.63, "P": 2.36, "Si": 9.45, "Zn": 11.02}, "method": "One cell of this glass, which learned potentials quenched from the melt and DFT then relaxed. One cell's values scatter about the glass's. Springs kept the hot anions from pairing. So fast a quench leaves more disorder than a real glass has, and the composition may really crystallise or unmix. VASP then calculated the cells in r²SCAN+rVV10 at one k-point, without spin. A cell counts as relaxed if no force is over 0.15 eV/Å. A learned potential proposes how the ions follow a strain or a field, and directions in which it slides are pinned. That can leave one cell's modulus a fifth too high. The moduli are Voigt's averages, an upper bound. Neighbours are counted within 1.32 times the cation's usual distance to its three nearest anions, and their means are over the cations. The mean bond length averages each kind of bond's median. The formation energy is from the elements' crystals and molecules, whose runs had their own cutoff and k-meshes, with no correction. The electrons' responses are plain r²SCAN's. The spectrum is of independent electrons on a finer mesh, with the empty bands raised by HSE06's shift. Tauc's line is fitted where α is 30,000 to 200,000 per cm, and no gap is given where it ends well below the cells' lowest transitions. The index is at 633 nm, from ε∞ in a finite field, with that spectrum's dispersion.", "check_against_measurements": {"summary": "Against measurements on dense films and bulk glasses of oxides and oxynitrides, this method's mean error, and its root-mean-square error in a change, were: density 1% low and 5% (45 cases); Young's modulus 18% low and 21% (29 cases); index 1% high and 3% (34 cases); dielectric constant κ 3% low and 37% (76 cases); Tauc gap 13% low and 23% (31 cases, and 1 with no value). Over amorphous materials of all sorts, they were 1% high and 2% for 50 bond lengths, and 1% high and 13% for 53 coordination numbers. No formation energy or thermal conductivity was compared.", "properties": {"density": {"bar": "met", "least_change_taken_as_resolved": "12%"}, "Young's modulus": {"bar": "missed, with an error in a change of 21% (23% among films), against a bar of 11% and 64% for predicting no change", "least_change_taken_as_resolved": "26%"}, "refractive index": {"bar": "missed, with an error in a change of 4.1% among films, against a bar of 3.5% and 19% for predicting no change", "least_change_taken_as_resolved": "7%"}, "dielectric constant κ": {"bar": "missed, with an error in a change of 37% (45% among films), against a bar of 15% and 90% for predicting no change", "least_change_taken_as_resolved": "57%"}, "Tauc gap": {"bar": "missed, with an error in a change of 23%, against a bar of 9% and 39% for predicting no change", "least_change_taken_as_resolved": "26%"}, "mean bond length": {"bar": "missed, with an error in a change of 2.7% among films, against a bar of 2% and 22% for predicting no change", "least_change_taken_as_resolved": "4%"}, "mean coordination number": {"bar": "missed, with an error in a change of 13% (15% among films), against a bar of 10% and 69% for predicting no change", "least_change_taken_as_resolved": "17%"}}}, "atoms_in_the_cell": {"Al": 16, "O": 60, "P": 2, "Si": 10, "Zn": 11}, "density_g_per_cm3": 3.336, "youngs_modulus_gpa": 95.219, "mean_coordination": 4.282, "mean_bond_length_angstrom": 1.805, "formation_energy_ev_per_atom": -2.711, "static_dielectric_constant": 7.48, "refractive_index": 1.65, "tauc_gap_ev": 4.798, "bulk_modulus_gpa": 71.628, "shear_modulus_gpa": 37.24, "electronic_dielectric_constant": 2.679, "hse06_gap_between_levels_at_gamma_ev": 4.693, "failures": [], "structure_from_the_learned_potential": {"cubic_cell_side_angstrom": 10.709, "positions_angstrom": {"Al": [[2.508, 4.134, 0.749], [4.119, 4.605, 8.982], [6.297, 10.005, 5.568], [5.799, 10.276, 0.81], [6.727, 3.512, 8.076], [9.464, 0.716, 1.07], [8.176, 8.665, 7.649], [1.183, 5.441, 9.13], [2.736, 7.79, 1.687], [2.789, 6.5, 5.333], [6.751, 4.74, 4.049], [10.646, 6.663, 1.061], [3.619, 7.341, 8.129], [1.132, 1.603, 10.183], [10.411, 10.686, 5.871], [2.037, 2.657, 7.846]], "O": [[2.016, 2.401, 4.41], [2.401, 4.31, 8.42], [0.156, 0.298, 0.115], [4.056, 6.565, 1.538], [4.698, 10.173, 2.106], [7.356, 8.234, 3.404], [0.46, 2.152, 8.613], [7.737, 2.382, 7.186], [7.618, 3.519, 1.155], [0.093, 7.607, 10.258], [5.948, 10.499, 7.203], [3.46, 0.426, 4.334], [9.296, 7.117, 4.789], [9.499, 1.554, 5.627], [0.922, 3.209, 6.406], [9.234, 7.621, 1.652], [6.789, 6.157, 5.198], [9.367, 4.633, 6.338], [9.857, 5.013, 1.255], [3.882, 9.095, 8.075], [1.521, 5.457, 0.132], [10.255, 5.05, 8.683], [6.376, 8.169, 8.315], [6.82, 8.825, 0.937], [7.478, 5.989, 0.336], [1.399, 7.537, 5.406], [6.001, 1.356, 0.896], [5.159, 4.102, 7.627], [2.798, 8.896, 3.1], [1.91, 7.044, 8.578], [3.746, 6.439, 3.9], [9.735, 1.762, 2.431], [7.544, 5.094, 8.132], [4.559, 6.268, 9.082], [7.275, 0.632, 4.924], [8.621, 10.17, 2.011], [5.383, 4.829, 2.977], [6.377, 2.753, 9.586], [3.987, 6.752, 6.55], [1.169, 9.522, 8.79], [3.204, 1.794, 6.755], [9.665, 9.616, 7.031], [1.422, 0.248, 6.134], [3.005, 4.484, 2.407], [2.742, 1.433, 9.32], [8.444, 1.401, 10.561], [8.396, 9.113, 9.333], [7.305, 3.252, 4.762], [8.078, 5.23, 3.02], [3.935, 3.723, 10.503], [9.082, 7.102, 7.498], [1.37, 2.781, 0.763], [7.426, 8.634, 5.931], [2.332, 4.793, 5.266], [2.616, 8.464, 0.083], [1.146, 7.202, 2.229], [5.091, 9.269, 4.605], [10.37, 9.873, 4.332], [5.337, 10.316, 9.813], [0.269, 4.061, 4.002]], "P": [[4.068, 5.561, 2.705], [1.366, 3.677, 5.009]], "Si": [[8.067, 8.626, 1.989], [4.056, 9.843, 3.521], [5.447, 9.549, 8.397], [2.564, 1.176, 5.398], [7.871, 2.004, 5.601], [8.195, 5.033, 1.362], [7.168, 2.287, 0.221], [1.465, 8.224, 9.713], [7.719, 7.484, 4.785], [9.062, 5.494, 7.679]], "Zn": [[5.759, 6.013, 7.112], [10.481, 7.876, 6.269], [9.865, 2.874, 7.335], [9.525, 5.239, 4.477], [2.576, 10.593, 8.015], [7.325, 7.611, 10.13], [4.538, 1.856, 10.17], [9.052, 0.433, 3.663], [0.846, 8.474, 3.706], [10.058, 9.875, 9.409], [10.648, 3.346, 2.024]]}}, "structure_relaxed_by_dft": {"cubic_cell_side_angstrom": 10.689, "positions_angstrom": {"Al": [[2.503, 4.119, 0.757], [4.12, 4.594, 8.986], [6.282, 9.985, 5.553], [5.791, 10.239, 0.812], [6.707, 3.499, 8.073], [9.468, 0.699, 1.063], [8.154, 8.663, 7.641], [1.183, 5.437, 9.12], [2.716, 7.793, 1.69], [2.792, 6.498, 5.333], [6.735, 4.734, 4.033], [10.637, 6.626, 1.047], [3.624, 7.319, 8.128], [1.139, 1.593, 10.163], [10.388, 10.682, 5.862], [2.041, 2.66, 7.83]], "O": [[2.028, 2.413, 4.394], [2.401, 4.308, 8.419], [0.173, 0.28, 0.105], [4.047, 6.581, 1.536], [4.674, 10.138, 2.094], [7.349, 8.221, 3.395], [0.464, 2.14, 8.593], [7.717, 2.377, 7.176], [7.595, 3.508, 1.171], [0.081, 7.58, 10.231], [5.928, 10.495, 7.183], [3.479, 0.439, 4.325], [9.294, 7.117, 4.787], [9.48, 1.562, 5.609], [0.93, 3.212, 6.388], [9.206, 7.562, 1.635], [6.787, 6.148, 5.186], [9.349, 4.636, 6.321], [9.838, 4.988, 1.243], [3.873, 9.074, 8.066], [1.512, 5.443, 0.143], [10.239, 5.042, 8.667], [6.355, 8.159, 8.287], [6.789, 8.776, 0.927], [7.447, 5.96, 0.316], [1.398, 7.526, 5.419], [6.036, 1.321, 0.921], [5.138, 4.081, 7.623], [2.765, 8.891, 3.107], [1.912, 7.026, 8.564], [3.743, 6.442, 3.899], [9.718, 1.735, 2.436], [7.525, 5.083, 8.112], [4.551, 6.258, 9.105], [7.261, 0.626, 4.905], [8.617, 10.124, 1.974], [5.376, 4.849, 2.958], [6.369, 2.732, 9.582], [3.995, 6.729, 6.55], [1.157, 9.497, 8.745], [3.21, 1.803, 6.743], [9.637, 9.63, 7.038], [1.422, 0.26, 6.108], [2.997, 4.5, 2.408], [2.742, 1.428, 9.296], [8.47, 1.42, 10.533], [8.358, 9.114, 9.324], [7.272, 3.247, 4.751], [8.068, 5.225, 3.015], [3.933, 3.7, 10.499], [9.058, 7.103, 7.49], [1.368, 2.769, 0.765], [7.417, 8.629, 5.924], [2.339, 4.795, 5.255], [2.592, 8.459, 0.084], [1.135, 7.181, 2.229], [5.076, 9.237, 4.599], [10.325, 9.842, 4.34], [5.319, 10.317, 9.797], [0.278, 4.061, 3.992]], "P": [[4.058, 5.576, 2.699], [1.375, 3.683, 4.995]], "Si": [[8.051, 8.584, 1.965], [4.039, 9.82, 3.516], [5.433, 9.542, 8.381], [2.573, 1.186, 5.381], [7.852, 2.005, 5.589], [8.177, 5.024, 1.357], [7.173, 2.272, 0.233], [1.447, 8.211, 9.685], [7.714, 7.478, 4.777], [9.044, 5.494, 7.666]], "Zn": [[5.768, 5.987, 7.079], [10.473, 7.879, 6.285], [9.854, 2.886, 7.324], [9.52, 5.243, 4.457], [2.569, 10.571, 7.986], [7.291, 7.575, 10.085], [4.537, 1.825, 10.154], [8.998, 0.406, 3.65], [0.812, 8.446, 3.705], [10.024, 9.888, 9.35], [10.619, 3.326, 2.026]]}}, "run_times": ["melt and quench on the learned potential PET-MAD-S 1.6 (with VASP's single points, to correct its pressure), 6 runs (96 to 102 atoms): 7,246 to 8,107 s each on 4 vCPUs (AMD EPYC).", "r²SCAN+rVV10 relaxation in VASP, 6 runs (96 to 102 atoms): 468 to 2,873 s each on 16 vCPUs (AMD EPYC, Intel Xeon).", "r²SCAN response to a field in VASP, 4 runs (96 to 102 atoms): 1,093 to 1,558 s each on 16 vCPUs (AMD EPYC).", "r²SCAN+rVV10 force constants in VASP, 4 runs (96 to 102 atoms): 1,209 to 1,529 s each on 16 vCPUs (AMD EPYC, Intel Xeon).", "r²SCAN+rVV10 elastic constants in VASP, 5 runs (96 to 102 atoms): 1,695 to 2,352 s each on 16 vCPUs (AMD EPYC).", "HSE06 levels in VASP, 4 runs (96 to 102 atoms): 158 to 219 s each on 16 vCPUs (AMD EPYC).", "r²SCAN optical spectrum in VASP, 4 runs (96 to 102 atoms): 423 to 672 s each on 16 vCPUs (AMD EPYC, Intel Xeon).", "r²SCAN+rVV10 elastic constants in VASP, with no result: 1,699 s on 16 vCPUs (Intel Xeon)."]}